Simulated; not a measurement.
{"formula": "Ag2SeO3", "space_group": "P2_1/c", "property": "point defect", "of": {"defect": "O vacancy", "site": ["O", "4e", 0.3124, 0.2186, 0.812]}, "method": {"name": "r²SCAN supercell at one k-point, searched from several starting structures in PBEsol, corrected for its size, and set against HSE06's band edges", "program": "VASP 6.6.1, with our DFT code for the band edges and the permittivity, and pydefect 0.10.1 for the correction", "known_error": "Seven anion vacancies' levels were 0.6 eV from measured ones on average; formation energies were 0.5 eV off for Schottky and Frenkel pairs, nearly all in halides, and a like calculation of neutral oxygen vacancies was 0.8 eV off."}, "notes": ["The remaining notes are on the crystal's structure and ground state.", "r²SCAN puts Cu's and Ag's filled d levels too high, so such a compound's gap is typically 0.8 to 1.5 eV too narrow, and can close."], "caution": "Some of these results are doubtful; see the notes after them.", "structure": {"cell": {"a": 4.821, "b": 10.358, "c": 6.986, "beta": 89.7}, "sites": [["Ag", "4e", 0.2293, 0.0848, 0.1271], ["Ag", "4e", 0.2217, 0.7492, 0.0965], ["Se", "4e", 0.2515, 0.0924, 0.6578], ["O", "4e", 0.1034, 0.6064, 0.8557], ["O", "4e", 0.2739, 0.5347, 0.313], ["O", "4e", 0.3124, 0.2186, 0.812]], "relaxed_in": "r²SCAN", "starting_structure": "a calculated one from the Materials Project"}, "values": {"host_band_gap_eV": 3.35, "stable_charges": [2, 1, 0], "further_charges_may_be_stable": true, "transition_levels": [{"charges": "+2/+1", "above_valence_band_eV": 1.03, "below_conduction_band_eV": 2.32}, {"charges": "+1/0", "above_valence_band_eV": 1.47, "below_conduction_band_eV": 1.88}], "formation_energy_with_fermi_level_at_valence_band_top_eV": {"+2": -0.96, "+1": 0.07, "0": 1.54}, "formation_energy_with_fermi_level_in_mid_gap_eV": 1.54, "growth_for_these_energies": {"chemical_potentials_from_elements_at_0_K_eV": {"O": -0.99}, "in_equilibrium_with": ["solid Ag₂Se from the Materials Project"]}, "unpaired_electrons": {"+2": 0, "+1": 1, "0": 0}, "capture_of_a_carrier": {"charge_before": 1, "captures": "electron", "zero_phonon_line_eV": 1.88, "relaxation_energy_eV": 0.61, "mean_phonon_energy_meV": 52, "huang_rhys_factor": null, "classical_barrier_to_nonradiative_capture_eV": 0.66, "emission_peak_if_radiative_eV": 1.27, "emission_width_at_300_K_eV": 0.48}}, "ground_state": {"method": "r²SCAN", "program": "our DFT code", "energy_above_hull_meV_per_atom": 0, "magnetic_order": "none"}, "notes_on_the_results": {"notes": ["From another starting structure this defect rearranged the whole cell, so a lower form exists, its energies are upper limits, and its levels may be wrong.", "Charges from +2 to 0 were calculated, in a supercell of 96 atoms whose images lie 11.9 Å apart. There, at one mean-value k-point, away from Γ, VASP relaxed seven defect structures with PBEsol, and then, with r²SCAN, the best at each charge that the defect held. A relaxation stops, often at its first step in the second functional, once it is predicted to gain under 4 meV more in the first or 8 meV in the second, and that gain is counted. One that runs out of steps may have up to 50 meV left. The size correction (after Kumagai and Oba) uses a static permittivity of 8.4 to 11.7 by axis. Of two sites it is on the one that is lowest at a charge of +2, by 0.00 eV in PBEsol. Its other charges were started only there, and on another site its levels may differ.", "Aligned by the mean electrostatic potential, HSE06's valence-band top lies 0.82 eV below r²SCAN's, and its conduction-band bottom 0.35 eV above r²SCAN's, whose gap is 2.18 eV with the supercell's settings. Unless it is said below, a deep level stays put while those edges move, so its depth changes by that edge's shift.", "At a charge of +2, its nearest Se (at first 1.72 Å away) moves about 0.5 Å outwards. At a charge of +1, with one unpaired electron and 74% of the atoms' spin on one Se and two O, its nearest Se (at first 1.72 Å away) moves about 0.2 Å inwards. At a charge of 0, its nearest Se (at first 1.72 Å away) moves about 0.15 Å inwards.", "By these energies the crystal can't form from O₂ at 1000 K and 1 bar (−1.10 eV for O), so the growth that needs the least of that gas is taken, whether or not it is the best.", "At a charge of +1 the defect can capture an electron from the conduction-band bottom, which frees 1.88 eV. The atoms then move, by 7.0 amu^½ Å in mass-weighted distance, and give 0.61 eV to phonons, so the emission peaks at 1.27 eV. Of that relaxation, 0.20 eV is the correction for the cell's size, mostly for the ions' polarisation beyond it. The motion and its forces are only those within the cell. By the forces that set off that motion, the phonons' mean energy is 52 meV, and so the Huang–Rhys factor is 12. That makes the band 0.42 eV wide at half its height in the cold, and 0.48 eV at 300 K. The two states' parabolas cross 0.66 eV up, which is the classical barrier to capture without light. Any error in HSE06's gap passes into these energies. Stiff modes rule the phonons' mean energy, and far softer ones the atoms' motion, so that Huang–Rhys factor can't be trusted. In our tests in GaN, this method's emission peaks were 0.15 to 0.9 eV too low.", "At a charge of +1 at least one starting structure didn't settle, or rearranged the whole cell, and is left out. It didn't settle on every site, so a lower one may have been missed. No run was made at a negative charge, since the search stops where PBEsol shows no level of the defect's own for more electrons, so such a state isn't ruled out.", "With the Fermi level less than 0.48 eV above the valence-band top its energy is below zero, so it would form until it had pushed the Fermi level back.", "HSE06 often makes so wide a gap too narrow, by a few tenths of an eV or, in the widest, by over 2 eV, so levels may lie further from one edge or both than is given, and one just inside the true gap may be missed. The edges' error also passes into the formation energies of charged states, and of those with a shallow or localised carrier."]}, "run_times": {"this_property": ["Our DFT code, r²SCAN single point (24 atoms, 36 k-points): 17 s on 4 vCPUs (AMD EPYC).", "Our DFT code, HSE06 single point with band energies (24 atoms, 45 k-points, bands at 3 k-points): 5.8 min on 16 vCPUs (AMD EPYC).", "Our DFT code, r²SCAN single point with band energies (24 atoms, 72 k-points, bands at 4 k-points): 13 s on 16 vCPUs (AMD EPYC).", "Our DFT code, r²SCAN DFPT Γ-point phonons, permittivity and Born charges with their ground state (24 atoms, 48 k-points, further k-points of its own for the field's response): 2.4 min on 16 vCPUs (AMD EPYC).", "pydefect, finite-size charge corrections, 9 runs: 2 to 3 s each on 4 vCPUs, summing to 20 s.", "Its runs, timed or not, include those on the perfect crystal, and any on an element, but not those behind its hull of competing phases."]}}